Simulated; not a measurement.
{"property": "core-level binding energies and their shifts (XPS)", "surface": "bare hexagonal La₂O₃(0001)", "species": "HCl (hydrogen chloride), after a reaction on the surface. It is split into Cl (bonded to the surface's La) and H (bonded to the surface's O). Within the adsorbate 1 Cl–H bond opened. Within the slab 1 La–O bond formed.", "structure_from": "r²SCAN+rVV10 in our DFT code relaxed it, after a search with a learned potential. That search was for the whole adsorbate and met this product on the way, so other products may lie lower, and the barrier to it wasn't calculated. In that functional it lies at -1.96 eV from the clean slab and the free adsorbate.", "series": ["Core levels of the products of the adsorption of the hydrides of Si, P, S and Cl on bare hexagonal La₂O₃(0001), changing the element", "Core levels of the products of the adsorption of the hydrogen halides on bare hexagonal La₂O₃(0001), changing the halogen", "Core levels of the products of the adsorption of HCl on bare oxides, changing the oxide", "Core levels of the products of the adsorption of HCl on hexagonal La₂O₃(0001), changing how the surface is ended"], "slab": "The slab was cut from the bulk crystal, with 2 layers of five planes, of which the lowest is held. Its back is bare and relaxed. Here its cell has 54 O, 36 La, Cl and H in all, on 1.20 nm², which makes 0.83 of the added species per nm².", "definition": "A binding energy is the energy that takes one electron out of that atom's core shell, with the other electrons relaxed and the nuclei held, as in the main line of an X-ray photoelectron spectrum (XPS). It counts from the clean face's vacuum level, with the substrate's own lines held where they are on the clean face, as spectra are aligned in practice. A measured spectrum counts from the sample's Fermi level, and so lies several eV lower, so it's the distances between the lines here, the substrate's included, that compare with one. A shift is this line less the other, so that a positive one is a higher binding energy. Its initial-state part is the change in the depth of the shell's Kohn–Sham level without a hole, and its final-state part is the rest, which is negative where the hole is better screened. Satellites, multiplets and vibrations are left out.", "method": "Plane-wave PAW DFT in VASP 6.6.1, in r²SCAN, HSE06 and PBEsol, all on that one structure, with a cutoff of 450 eV, real-space projectors, Gaussian smearing of 0.05 eV, the Γ point, and the Coulomb kernel cut off across the vacuum. The PAW files are O, La, Cl_GW and H. Each energy is the difference of two self-consistent total energies, with and without the hole (ΔSCF). The hole is spherical and has no spin, and the rest of the core is frozen. The runs have no spin. The electron leaves the slab. Our own classical correction turns the thin slab, with a hole in every cell, into a thick solid with one hole. It treats the hole as a charge in a layered dielectric (after Komsa and Pasquarello, Phys. Rev. Lett. 110, 095505, 2013), whose permittivity is the slab's own answer to a field in r²SCAN. With a hole the bands' fillings are held, with few or no empty bands, so VASP's warnings of too few bands and of their order are expected. The energy is minimised until a step gains under 3 meV, or for at most 16 steps (twice, if those still gain over 30), in PBEsol from the ground state's orbitals, and then in each other functional from the last one's. That aims at the state which grows out of the ground state, though where the hole pulls an empty level down, electrons can drift into it. Charges are Bader's, from critic2, and count the hole's own. They're only a rough guide to a shift, since a hole makes its atom's basin swell, and the border between two atoms of one element moves easily. So a species' gain of Bader electrons overstates what the hole draws from the slab, most of all where its atom is bonded to the surface. A bond here is a distance within about 0.4 Å of the sum of two covalent radii.", "scale": "The calculation gives only differences, so each functional is made to match one measured line of each element, which no shift depends on: Cl 2p3/2 at 207.39 eV in HCl gas (as given by Beach, 1985); O 1s at 539.9 eV in H2O gas (as given by Ozaki et al., 2016).", "known_errors": "Our lab check was on OH, water and small molecules on oxides, half of them on TiO₂. r²SCAN missed 14 measured shifts between two lines of one element in one sample by 0.30 eV on average, or 11% of their mean size (HSE06 by 0.31 eV and PBEsol by 0.29 eV), and by 1.1 at most, and had the right sign in 14 of the 14 of 0.2 eV or more. It missed 4 distances between lines of unlike elements by 0.34 eV on average, or 0.16% (HSE06 by 0.26 eV and PBEsol by 0.53 eV), and by 0.5 at most. That met our own marks. It had no case like this one, with such a species on this sort of substrate, so these values' errors may be larger. On the molecules by which we chose the PAW files, r²SCAN's shifts differed on average from those of all-electron PySCF, whose whole core relaxes, by 0.09 eV for Cl (3%; 7 molecules; 0.03 eV in the final-state part alone) and 0.03 eV for O (2%; 8 molecules; 0.05 eV in the final-state part alone). In tests on a few insulators and semiconductors, a line moved by 0.03 eV on average and 0.16 at most with the holes twice as far apart, at the same coverage (21 holes, in PBEsol); by 0.03 eV on average and 0.10 at most with a thicker slab (9 holes, in PBEsol); by 0.01 eV on average and 0.08 at most with a finer k-mesh (15 holes, in PBEsol); by 0.03 eV on average and 0.13 at most with a cutoff of 600 eV and exact projectors (9 holes, in r²SCAN). Between our thin slabs of one compound, the distance of the substrate's own lines from each other varies by up to about 0.4 eV (0.7 in SrTiO₃). No shift of a surface species from a free molecule was checked against measurements, and such a one also has the error of the face's vacuum level. The lines are for this coverage, and include the field of the species in the other cells. In three PBEsol tests outside metals, a quarter of the coverage moved a line by 0.14 to 0.37 eV, or 14 to 27% of the species' change to the vacuum level. A line also depends on its structure: bonds 0.02 Å shorter moved one molecule's Hf 4f by 0.22 eV.", "not_calculated": "La's line, which charge transfer splits in two.", "substrate": {"about": "Its own lines are of a hole on one atom near the clean slab's middle, which is only 5 Å under its outermost atoms, moved by their initial-state shifts to the mean of that element's atoms there.", "doubt": "The energy of the hole in O was slow to settle, so such a line, and the shifts from it, are less sure.", "binding_energy_eV": {"O 1s": {"r²SCAN": 533.14, "HSE06": 533.09, "PBEsol": 533.43}}, "electronic_permittivity_in_the_slab's_middle_in_r²SCAN": 4.4, "change_of_the_vacuum_level_from_the_clean_face's_in_r²SCAN_eV": 0.43}, "lines": [{"line": "Cl 2p3/2", "atom": "Cl1", "which_is": "Cl, bonded to 2 La of the surface", "atoms_like_it_with_itself": 1, "bond_lengths_ang": {"surface La": [2.99, 3.03]}, "hydrogen_bonds": ["accepted from O, 2.43 Å from the H"], "height_over_the_clean_face's_outermost_heavy_atom_ang": 1.7, "doubt": "Its energy was slow to settle, as La₂O₃'s is without a hole too, and so is a little less sure.", "binding_energy_eV": {"r²SCAN": 202.5, "HSE06": 202.52, "PBEsol": 202.57}, "shifts": [{"from": "free HCl's Cl bonded to H", "eV": {"r²SCAN": -4.89, "HSE06": -4.87, "PBEsol": -4.82}, "initial-state_part_in_r²SCAN_eV": -2.3, "final-state_part_in_r²SCAN_eV": -2.59}], "in_r²SCAN": {"bader_charge_without_and_with_the_hole_e": [-0.79, 0.01], "species'_gain_of_bader_electrons_with_the_hole": 0.2, "correction_for_the_hole's_images_already_included_eV": 3.04}}, {"line": "O 1s", "atom": "O2", "which_is": "surface O bonded to H and 3 La", "atoms_like_it_with_itself": 1, "bond_lengths_ang": {"H": [0.97], "La": [2.43, 2.58, 2.62]}, "hydrogen_bonds": ["donated to Cl, 2.43 Å from the H"], "height_over_the_clean_face's_outermost_heavy_atom_ang": 0.4, "doubt": "Its energy was slow to settle, as La₂O₃'s is without a hole too, and so is a little less sure.", "binding_energy_eV": {"r²SCAN": 535.68, "HSE06": 535.7, "PBEsol": 535.72}, "shifts": [{"from": "the substrate's own line", "eV": {"r²SCAN": 2.54, "HSE06": 2.6, "PBEsol": 2.29}, "initial-state_part_in_r²SCAN_eV": 1.26, "final-state_part_in_r²SCAN_eV": 1.28}], "in_r²SCAN": {"bader_charge_without_and_with_the_hole_e": [-1.4, -0.86], "correction_for_the_hole's_images_already_included_eV": 2.85}}, {"line": "O 1s", "atom": "O3", "which_is": "surface O bonded to 4 La", "atoms_like_it_with_itself": 1, "bond_lengths_ang": {"La": [2.32, 2.36, 2.38, 2.59]}, "height_over_the_clean_face's_outermost_heavy_atom_ang": -0.9, "doubt": "Its energy was slow to settle, as La₂O₃'s is without a hole too, and so is a little less sure.", "binding_energy_eV": {"r²SCAN": 533.01, "HSE06": 532.98, "PBEsol": 533.31}, "shifts": [{"from": "the substrate's own line", "eV": {"r²SCAN": -0.13, "HSE06": -0.11, "PBEsol": -0.12}, "initial-state_part_in_r²SCAN_eV": -0.27, "final-state_part_in_r²SCAN_eV": 0.14}], "in_r²SCAN": {"bader_charge_without_and_with_the_hole_e": [-1.36, -0.85], "correction_for_the_hole's_images_already_included_eV": 2.71}}], "agreement_of_the_functionals": {"shifts_whose_sign_they_agree_on": 3, "shifts_whose_sign_they_disagree_on": 0, "their_mean_span": "0.14 eV, or 5% of the shifts' mean size"}, "clean_face's_top_atoms'_binding_energies_in_r²SCAN_eV": ["O bonded to 3 La, 0.0 Å deep: 533.11", "O bonded to 6 La, 2.1 Å deep: 532.89"], "structure": {"about": "In Å, with z along the outward normal. The atoms with lines are numbered, and the rest of the species and the slab's nearest atoms follow.", "cell_ang": [[11.786, 0.0, 0.0], [-5.893, 10.207, 0.0], [0.0, 0.0, 22.0]], "atoms": ["Cl1 0.00 0.00 0.00", "O2 2.00 -1.93 -1.24", "O3 -0.11 1.67 -2.60", "H 1.72 -1.68 -0.35", "La -0.09 3.98 -2.35", "La 1.89 0.47 -2.27", "La -2.07 0.39 -2.17", "La 3.91 -3.00 -2.31", "La -0.15 -2.97 -2.22", "La -0.07 1.61 -5.18", "O 2.15 2.85 -3.83", "O -2.35 2.93 -3.83", "O 0.04 -1.01 -3.69", "O 3.67 -0.73 -3.65", "O 1.92 -3.98 -3.71", "O -2.13 -1.88 -1.72"]}, "run_times": ["the ground state of a slab in VASP, in PBEsol and then r²SCAN and then HSE06, with its answer to a field (92 atoms): 3,283 s on 16 vCPUs (AMD EPYC).", "a core hole of a slab in VASP, in PBEsol and then r²SCAN and then HSE06, 3 runs (92 atoms): 1,847 to 2,290 s each on 16 vCPUs (AMD EPYC, Intel Xeon)."]}